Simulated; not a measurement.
{"formula": "MgMn3TiO8", "space_group": "Cm", "property": "effective masses", "method": {"name": "r²SCAN+U without spin–orbit coupling or phonons, as the bare bands' conductivity masses, averaged over each edge's carriers at 300 K", "program": "The DFT code and BoltzTraP2 26.3.1"}, "notes": ["A carrier's mass is the harmonic mean over directions.", "The distance to the next band is the least at one k-point, among the states within 0.1 eV of the edge.", "The masses are averaged over magnetic domains.", "The moments are held in their order, which a real crystal may have lost at 300 K. Another order, even of nearly the same energy, can halve or double a heavy mass.", "Values are capped at 50 mₑ. A heavier mass is only rough, and the interpolation's noise can make it far too light.", "These masses can depend strongly on the U, and with the same U two codes differed by a quarter in one of our tests. Real carriers in such a crystal may hop as small polarons, which are left out.", "The remaining notes are on the crystal's structure and ground state.", "In our tests on oxides, the gap in r²SCAN with a U missed measured ones by 0.5 eV on average, and was about as often too wide as too narrow.", "r²SCAN+U can choose the wrong magnetic order, or give one to a crystal that really has none."], "caution": "Some of these results are doubtful; see the notes after them.", "values": {"electron_mass_mₑ": 3.5, "electron_masses_by_direction_mₑ": {"at 3° from c": 2.2, "at 3° from the normal to the bc plane": 4.2, "along b": 6.6}, "electron_density_of_states_mass_mₑ": 3.5, "effective_density_of_conduction_states_at_300_K_per_cm3": 1.7e+20, "distance_to_the_next_conduction_band_of_its_spin_eV": 0.15, "hole_mass_mₑ": 7.0, "hole_masses_by_direction_mₑ": {"along b": 3.4, "at 27° from [101]": 8.9, "at 10° from [10−1]": "over 50"}, "hole_density_of_states_mass_mₑ": 11, "effective_density_of_valence_states_at_300_K_per_cm3": 9.1e+20, "distance_to_the_next_valence_band_of_its_spin_eV": 0.0}, "structure": {"cell": {"a": 10.506, "b": 5.764, "c": 5.779, "beta": 122.88}, "sites": [["Mg", "2a", 0, 0, 0], ["Mn", "2a", 0.366, 0, 0.6158], ["Mn", "4b", 0.1149, 0.2548, 0.618], ["Ti", "2a", 0.3658, 0, 0.1318], ["O", "2a", 0.1336, 0, 0.8582], ["O", "2a", 0.1399, 0, 0.4154], ["O", "2a", 0.5802, 0, 0.8067], ["O", "2a", 0.5901, 0, 0.377], ["O", "4b", 0.3641, 0.2175, 0.374], ["O", "4b", 0.3656, 0.2255, 0.8669]], "relaxed_in": "r²SCAN+U (U = 1.7 eV on Mn and 1.4 eV on Ti)", "starting_structure": "a calculated one from the Materials Project"}, "ground_state": {"method": "r²SCAN+U", "program": "dft", "energy_above_hull_meV_per_atom": 92, "magnetic_order": "antiferromagnetic"}, "notes_on_the_results": {"notes": ["Holes: 3.40 mₑ along b, 8.89 at 27° from [101] and 51 at 10° from [10−1], with a harmonic mean of 7.04. Their density-of-states mass, with all bands and valleys, is 11.0 mₑ. At the edge's own wavevector, the next band of its spin lies 0.02 eV lower. Among the states within 0.1 eV of the edge, that vertical distance falls to zero.", "The gap of these bands, 1.33 eV, is well under HSE06's, 2.57, but HSE06 can overstate the gaps of such compounds, so either may be the nearer.", "The magnetic cell is twice as large as the crystal's primitive cell. That folds the bands, so the next band can be the same one, brought from another wavevector.", "The remaining notes are on the crystal's structure and ground state.", "In rougher runs, whose k-points may differ, another magnetic order lies level with the one that is given, and has a gap in r²SCAN+U that is about 0.4 eV narrower.", "In its magnetic order, a distortion shifts atoms by up to 0.02 Å, which is averaged out in the structure that is given."], "on_the_method": {"known_error": "We have no test on magnets or on bands as narrow as its electrons' and holes', whose masses depend strongly on the functional and the U, and whose real carriers often hop as small polarons."}}, "run_times": {"this_property": ["r²SCAN+U single point with band energies, 6 runs (26 atoms, 147 k-points, spin-polarised): from 51 s (bands at 1 k-point) to 3.6 min (bands at 320 k-points) on 16 vCPUs (AMD EPYC), summing to 13 min.", "BoltzTraP2, band interpolation and Boltzmann transport (26 atoms, 10 bands, 381 irreducible k-points): 12 s on 4 vCPUs (AMD EPYC).", "Together these used 3.4 vCPU-hours."]}}